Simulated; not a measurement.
{"formula": "AuSn4", "space_group": "Ccce", "property": "relaxed structure and ground state", "method": {"name": "revPBE", "program": "dft", "in_general": "The crystal is relaxed with density functional theory in a plane-wave PAW code, using revPBE, a GGA functional, with spin. DFT starts from a learned potential's guess (PET-MAD or PET-OMat) where that lies near the starting structure, and from the starting structure too where the guess goes far. A few collinear magnetic orders are tried wherever a moment survives, and the relaxation keeps the starting symmetry unless such an order lowers it. All this is at 0 K, for perfectly ordered crystals, without zero-point energy, spin–orbit coupling, a Hubbard U or long-range dispersion forces."}, "structure": {"origin_choice": 2, "cell": {"a": 6.725, "b": 11.984, "c": 6.685}, "sites": [["Au", "4a", 0, 0.25, 0.25], ["Sn", "16i", 0.1626, 0.1206, 0.5832]], "relaxed_in": "revPBE", "starting_structure": "a calculated one from the Materials Project", "before_relaxation": {"space_group": "Ccce", "origin_choice": 2, "cell": {"a": 6.494, "b": 11.966, "c": 6.567}, "sites": [["Au", "4a", 0, 0.25, 0.25], ["Sn", "16i", 0.1645, 0.119, 0.5827]]}}, "values": {"volume_Å3_per_atom": 26.94, "density_g_per_cm3": 8.28, "formation_energy_eV_per_atom": -0.049, "band_gap_eV": 0.0, "magnetic_order": "none"}, "measured": ["Measured at an unlisted temperature, in space group Aea2: a = 6.512 Å, b = 6.516 Å and c = 11.707 Å (Journal of the Less Common Metals, 1984; COD 1510307). The relaxed volume is 8.5% larger. The relaxed crystal is more symmetric than the measured one: its cell's shape differs by strains of up to 0.5%, and its atoms are displaced by up to 0.09 Å."], "notes_on_the_results": {"notes": ["Relaxed AuSn₄: space group Ccce, 10 atoms in the primitive cell, 26.94 Å³ per atom, 8.28 g/cm³", "Neighbours: Au has 8 Sn (4 at 2.93 and 4 at 2.97 Å) [square antiprism]. Sn has 2 Au at 2.93 and 2.97 Å and 7 Sn (2 at 3.12, 1 at 3.50 and 4 at 3.54 Å).", "Formation energy: −0.049 eV per atom, from fcc Au (space group Fm-3m) and grey Sn (space group Fd-3m).", "Magnetism: no moments survive from a start with parallel spins.", "Band gap (revPBE): none, so it is a metal. The density of states at the Fermi level, averaged over about 0.1 eV, is 0.50 per eV per atom."]}, "run_times": {"this_calculation": ["The learned potential PET-MAD, first guess at the structure, which DFT may not use (10 atoms): 12 s on 4 vCPUs (AMD EPYC).", "revPBE single point, 4 runs (10 atoms): from 6 s (128 k-points, light settings) to 18 s (36 k-points, spin-polarised) on 4 vCPUs (Intel Xeon), summing to 48 s.", "revPBE relaxation (10 atoms, 144 k-points, 6 steps): 39 s on 4 vCPUs (Intel Xeon).", "revPBE relaxation (10 atoms, 320 k-points, 5 steps): 19 s on 16 vCPUs (Intel Xeon).", "revPBE single point with band energies (10 atoms, 180 k-points, bands at 166 k-points): 8 s on 16 vCPUs (AMD EPYC).", "Together these used 14 vCPU-minutes."]}}